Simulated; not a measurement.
{"formula": "Mg2Rh3As", "space_group": "R-3m", "property": "plasma frequency and Fermi velocity", "method": {"name": "r²SCAN", "program": "The DFT code and BoltzTraP2 26.3.1", "known_error": "In our tests on 28 metals, its plasma frequencies missed the measured ones by 13% in the median and were mostly too high, most of all in the magnets Fe and FeSn, at 1.7 and 2.6 times the measured."}, "notes": ["BoltzTraP2 interpolated the bands from 1638 irreducible k-points. The sums over the Fermi surface are at 300 K, without spin–orbit coupling. The plasma frequency is Drude's, unscreened. All electrons are taken to have one mean free path λ, which isn't calculated. Correlations that make electrons heavier are left out."], "structure": {"cell": {"a": 5.408, "c": 11.21}, "sites": [["Mg", "6c", 0, 0, 0.3738], ["Rh", "9d", 0.5, 0, 0.5], ["As", "3a", 0, 0, 0]], "relaxed_in": "r²SCAN", "starting_structure": "a calculated one from the Alexandria database"}, "values": {"plasma_frequency_eV": 3.74, "rms_fermi_velocity_1e5_m_per_s": 3.92, "resistivity_times_mean_free_path_1e-16_ohm_m2": 15.1, "lowest_plasma_frequency_eV": 2.86, "highest_plasma_frequency_eV": 5.06, "resistivity_times_mean_free_path_along_best_axis_1e-16_ohm_m2": 8.93, "resistivity_times_mean_free_path_along_worst_axis_1e-16_ohm_m2": 23.2}, "ground_state": {"method": "r²SCAN", "program": "dft", "energy_above_hull_meV_per_atom": 70, "magnetic_order": "none"}, "notes_on_the_results": {"notes": ["The plasma frequency is 2.86 eV in the ab plane and 5.06 along c, with a root mean square of 3.74. On their own k-mesh, these sums have 0.55 states per eV and atom at the Fermi level.", "The resistivity times λ is 23.2 × 10⁻¹⁶ Ω m² in the ab plane and 8.93 along c, with a harmonic mean of 15.1."]}, "run_times": {"this_property": ["r²SCAN single point with band energies, 5 runs (6 atoms, 8×8×8 k-mesh): from 11 s (bands at 116 k-points) to 22 s (bands at 320 k-points) on 4 vCPUs (AMD EPYC), summing to 80 s.", "r²SCAN single point with band energies, 2 runs (6 atoms, 8×8×8 k-mesh): 8 s (bands at 670 k-points) and 20 s (bands at 1,638 k-points) on 16 vCPUs (AMD EPYC).", "BoltzTraP2, band interpolation and Boltzmann transport, 4 runs (6 atoms, 3 bands): from 4 s (231 irreducible k-points) to 20 s (1,638 irreducible k-points) on 4 vCPUs (AMD EPYC), summing to 35 s.", "Together these used 15 vCPU-minutes."]}}